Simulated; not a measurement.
{"formula": "Bi2WO6", "space_group": "Cmc2_1", "property": "refractive index and optical absorption", "method": {"name": "r²SCAN by independent particles, moved to HSE06's gap, without excitons, local fields, phonons or spin–orbit coupling", "program": "dft", "known_error": "In our tests on 54 crystals with direct gaps over 1.2 eV, it missed the refractive index measured below the gap by 3% on average, while Abbe numbers were about a quarter too high, and absorption near the edge was often only half the measured."}, "notes": ["If p, d or f levels of Bi and W form a band edge, spin–orbit coupling mixes them, which can brighten a weak or forbidden transition, though not one that parity forbids, and can shrink the spread between polarisations.", "The onsets share the error of HSE06's gap. In our tests on 25 oxides of early transition metals to which it gave 2 to 4 eV, HSE06 missed the measured gap, mostly an edge of absorption, by 0.4 eV on average, and was usually too wide.", "Coordinates of k are in the reciprocal axes of the conventional cell.", "The remaining notes are on the crystal's structure and ground state.", "With spin–orbit coupling a gap in r²SCAN is usually too narrow, so it needn't be nearer the real one than the gap without."], "caution": "Some of these results are doubtful; see the notes after them.", "values": {"refractive_index_at_long_wavelengths": 2.34, "electronic_permittivity": 5.5, "refractive_index_at_589_nm": 2.43, "refractive_index_at_589_nm_by_polarisation": {"along a": 2.44, "along b": 2.42, "along c": 2.41}, "birefringence_at_long_wavelengths": 0.025, "birefringence_at_589_nm": 0.033, "abbe_number": 23, "onset_of_direct_absorption_at_1_per_μm_eV": 4.36, "onset_above_band_gap_eV": 0.77, "onset_of_direct_absorption_at_10_per_μm_eV": 4.8, "direct_absorption_at_589_nm_per_μm": 0, "efficiency_of_an_ideal_solar_cell_0.5_μm_thick_by_direct_absorption_percent": 0.1}, "structure": {"cell": {"a": 16.478, "b": 5.446, "c": 5.477}, "sites": [["Bi", "8b", 0.1728, 0.2444, 0], ["W", "4a", 0, 0.2563, 0.4631], ["O", "4a", 0, 0.0557, 0.7209], ["O", "4a", 0, 0.454, 0.1211], ["O", "8b", 0.111, 0.2389, 0.3927], ["O", "8b", 0.2499, 0.4963, 0.2085]], "relaxed_in": "r²SCAN", "starting_structure": "a calculated one from the Open Quantum Materials Database"}, "ground_state": {"method": "r²SCAN", "program": "dft", "energy_above_hull_meV_per_atom": 6, "magnetic_order": "none"}, "notes_on_the_results": {"notes": ["Every transition is moved up by 0.85 eV, which makes the least direct gap 3.71 eV, as in HSE06. The band gap in HSE06 is 3.59 eV, and without phonons nothing is absorbed between the two.", "The transition across r²SCAN's least direct gap, at a point near k = (0, 0.08, 0), is forbidden or nearly so: its Kane energy 2|p|²/m is under 0.01 eV. The first transition at that point whose mean Kane energy is 1 eV or more lies 1.02 eV higher.", "Direct absorption that is under 1 per μm, but can still matter in a thick piece, begins at the least direct gap of 3.71 eV.", "Some polarisation reaches 1 per μm at 4.28 eV, and at 4.51 eV all of them do, a spread of 0.23 eV. By axis, it is first reached at 4.40 eV along a, 4.28 eV along b and 4.51 eV along c.", "Up to 11 eV, the mean ε₂, smoothed, has peaks of 13 at 6.0 eV and 7.0 at 8.8 eV.", "Spin–orbit coupling, which is left out, narrows the least direct gap by 0.11 eV, and may move the onsets by as much.", "The remaining notes are on the crystal's structure and ground state.", "The crystal's relaxation began in space group P2_1 with 18 atoms in the primitive cell, and ended within 0.03 Å of the higher symmetry of space group Cmc2_1.", "The crystal lies 6 meV per atom above another structure of this formula, a measured one (COD 2108252) in space group Pca2_1.", "Without spin–orbit coupling, a wide gap in r²SCAN of an oxide of Bi is typically within about 10% of the measured edge of absorption."]}, "run_times": {"this_property": ["HSE06 single point with band energies (18 atoms, 36 k-points, bands at 9 k-points): 65 s on 16 vCPUs (AMD EPYC).", "r²SCAN single point with independent-particle optics, 2 runs (18 atoms, 72 k-points): 39 s (1 k-point for the optics, 39 empty bands) and 19 min (64 empty bands) on 4 vCPUs (AMD EPYC).", "Together these used 94 vCPU-minutes."]}}